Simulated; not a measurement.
{"formula": "Ba3NiNb2O9", "space_group": "P-3m1", "property": "vacancy", "of": {"defect": "Ni vacancy", "charge": 0}, "method": {"name": "r²SCAN+U (U = 2.4 eV on Ni) supercell, relaxed in a fixed cell", "program": "dft", "known_error": ""}, "notes": ["It is in an antiferromagnetic supercell of 120 atoms that repeats every 12.2 Å.", "With a U, the energy of elemental Ni has a shift that is fitted to measured formation enthalpies.", "In the compound the chemical potential of Ni is at most its element's, and wherever it is lower, the vacancy costs less by as much.", "Only the neutral defect was calculated, though in a crystal with a gap a charged one may cost less.", "The remaining notes are on the crystal's structure and ground state.", "In our tests on oxides of divalent Mn or Ni, the gap in r²SCAN with a U was mostly too narrow, by up to 1.8 eV.", "r²SCAN+U can choose the wrong magnetic order, or give one to a crystal that really has none."], "values": {"formation_energy_with_its_atom_put_in_its_element_eV": 5.83, "element_as": "Ni's fitted energy", "change_of_net_moment_muB": 0.2}, "structure": {"cell": {"a": 5.767, "c": 7.084}, "sites": [["Ba", "1a", 0, 0, 0], ["Ba", "2d", "1/3", "2/3", 0.3357], ["Ni", "1b", 0, 0, 0.5], ["Nb", "2d", "1/3", "2/3", 0.8214], ["O", "3e", 0.5, 0, 0], ["O", "6i", 0.1713, 0.8287, 0.6741]], "relaxed_in": "r²SCAN+U (U = 2.4 eV on Ni)", "starting_structure": "a calculated one from the Open Quantum Materials Database"}, "ground_state": {"method": "r²SCAN+U", "program": "dft", "energy_above_hull_meV_per_atom": 0, "magnetic_order": "antiferromagnetic"}, "notes_on_the_results": {"notes": ["Relaxing moves the nearest atoms: 6 O by 0.13 Å outwards on average.", "The crystal's gap in r²SCAN+U is 3.35 eV, and the vacancy leaves 2.0 holes in the valence band or near it. Electrons or holes crowd the band of so small a cell, and an estimate of that, 0.10 eV, has been taken off the energy.", "If Ni's charge in the crystal is +2, as was assumed, its vacancy leaves two holes. A U can hold them on single atoms, so relaxations were started with them on chosen atoms, and with none chosen. In the lowest, no single atom with a U takes up much of them. Of the two starts, one ended in that state. The start on 2 Ni at 5.8 Å ended with them partly on 2 Ni at 5.8 Å, at about the same energy, and with a net moment of 4.0 μB in the cell against the lowest's 0.6. No start put a lone hole on a single anion. Other placements may be lower.", "A learned potential (PET-OMat) gave DFT its first guess, and found no other low minimum by pushing the atoms around this vacancy. Two further starting structures for DFT had a new bond between two of the vacancy's anions. Those gave no clearly lower form. Also relaxed: the same site from a starting structure with bonded anions, 0.36 eV higher (its largest move is O's 1.24 Å, its shortest new contact is O–O at 1.46 Å and its highest filled level lies about 0.9 eV above the valence band); the same site from a starting structure with bonded anions, 0.45 eV higher (its largest move is O's 1.31 Å, its shortest new contact is O–O at 1.46 Å and its highest filled level lies about 1.0 eV above the valence band)."]}, "run_times": {"this_property": ["The learned potential PET-OMat, relaxations of a supercell with a vacancy (119 atoms, 1 defect position): 90 s on 16 vCPUs (AMD EPYC).", "r²SCAN+U relaxation in a fixed cell, 7 runs (4 k-points, spin-polarised): from 82 s (120 atoms, 6 steps) to 3.3 min (119 atoms, 10 steps) on 16 vCPUs (AMD EPYC), summing to 16 min.", "r²SCAN+U single point (30 atoms, 16 k-points, spin-polarised): 26 s on 4 vCPUs (AMD EPYC).", "r²SCAN+U single point, 2 runs (spin-polarised): 18 s (30 atoms, 48 k-points) and 84 s (119 atoms, 12 k-points) on 16 vCPUs (AMD EPYC).", "Together these used 5.3 vCPU-hours.", "Its runs, timed or not, include those on the perfect crystal, but not any shared ones behind its element's energy."]}}